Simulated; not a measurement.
{"formula": "NaInSe2", "space_group": "R-3m", "property": "the band gap in LAK, TASK, mTASK or HLE17, semilocal stand-ins for a hybrid", "method": {"name": "a meta-GGA made for gaps, starting from the crystal as relaxed in r²SCAN", "program": "VASP 6.6.1", "settings": {"functional": "TASK"}, "run_in": "TASK", "in_general": "Each meta-GGA is self-consistent on the ground state's structure and magnetic order, without spin–orbit coupling. Against measured gaps, our mean signed errors for s–p semiconductors and for insulators over 4.5 eV were: TASK +0.1 and −0.5 eV, mTASK +0.4 and +0.5, LAK −0.2 and −2.4, HLE17 −0.3 and −1.7, and r²SCAN −0.6 and −2.5. All were low for oxides with empty d shells, and TASK averaged −0.7 in oxides and fluorides. VASP gives the levels, and our own scripts find the band edges. Any check in GPAW calls Libxc through a wrapper of our own for LAK and HLE17, and makes some of its PAW files afresh."}, "structure": {"cell": {"a": 3.997, "c": 20.88}, "sites": [["Na", "3a", 0, 0, 0], ["In", "3b", 0, 0, 0.5], ["Se", "6c", 0, 0, 0.2406]], "relaxed_in": "r²SCAN", "starting_structure": "a measured one from the Crystallography Open Database"}, "values": {"band_gap_in_TASK_in_eV": 2.26, "excess_of_the_least_direct_gap_over_the_band_gap_in_TASK_in_eV": 0.26}, "notes_on_the_results": {"notes": ["Band gap in TASK, by VASP, on the structure that r²SCAN gave: 2.26 eV, indirect, from a point near k = (0, 0.11, 0.94) to the zone-boundary point k = (0, 0.5, 1). The least direct gap is 2.51 eV, at the zone-boundary point k = (0, 0.5, 1). Here k is in the reciprocal axes of the conventional cell.", "Band gap in r²SCAN itself, by our DFT code in the ground state: 1.49 eV, indirect, from a point near k = (0, 0.13, 1.04) to the zone-boundary point k = (0, 0.5, 1)."]}, "run_times": {"this_calculation": ["VASP, TASK ground state and band-edge search (4 atoms, 108 k-points): 77 s on 16 vCPUs (Intel Xeon)."]}}